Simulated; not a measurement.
{"material": "amorphous Ti₈₈Sr₁₂ oxide", "nominal_atomic_percent": {"O": 65.28, "Sr": 4.17, "Ti": 30.56}, "how_its_cells_were_made": "The learned potential PET-MAD-S 1.6 cooled 6 melts of about 99 atoms (starting temperature 2900 to 3300 K) at 64 to 73 K/ps, with its pressure corrected to DFT's, to 45% of their starting temperature, and then to 300 K in a few ps. VASP, in r²SCAN+rVV10 without spin, then relaxed each glass's atoms and volume at 0 K. Springs kept the hot anions from pairing. So fast a quench leaves more disorder than a real glass has, and the composition may really crystallise or unmix.", "cell": "Number 2 of 6. One cell's values scatter about the glass's.", "atoms_in_the_cell": {"O": 64, "Sr": 4, "Ti": 30}, "structure": {"method": "A learned potential's quench, last relaxed in r²SCAN+rVV10 by our DFT code.", "cubic_cell_side_angstrom": 10.47, "positions_angstrom": {"O": [[2.6, 6.59, 5.81], [10.13, 10.22, 2.6], [1.34, 7.74, 3.4], [4.51, 1.67, 7.9], [5.96, 10.28, 0.33], [2.77, 6.44, 0.08], [10.26, 2.02, 4.37], [6.33, 5.94, 9.75], [0.38, 5.91, 4.69], [6.72, 8.84, 8.97], [7.21, 2.34, 6.87], [4.16, 4.18, 0.25], [0.96, 0.4, 0.22], [8.88, 7.6, 3.45], [3.95, 9.61, 9.03], [9.23, 1.27, 7.56], [8.35, 8.63, 0.82], [3.6, 6.92, 2.87], [1.98, 3.12, 0.55], [6.4, 7.59, 1.98], [5.36, 2.82, 5.14], [4.78, 7.38, 7.48], [1.9, 3.53, 8.45], [2.51, 8.88, 0.56], [3.48, 5.62, 8.39], [6.07, 9.95, 6.84], [5.6, 2.38, 0.95], [3.48, 0.89, 0.48], [0.07, 6.16, 7.51], [8.97, 0.77, 0.38], [7.83, 3.13, 0.08], [3.83, 9.12, 4.96], [7.4, 0.08, 2.41], [7.46, 7.16, 6.84], [4.48, 9.64, 2.54], [0.25, 7.7, 1.24], [5.27, 6.84, 5.11], [9.25, 4.8, 3.25], [8.61, 4.44, 8.06], [3.7, 2.25, 3.04], [1.47, 5.61, 2.24], [5.97, 4.99, 6.74], [6.82, 4.75, 1.72], [3.96, 4.94, 4.5], [4.89, 7.89, 0.05], [6.51, 8.79, 4.38], [8.24, 0.7, 4.8], [6.31, 3.69, 8.75], [0.23, 3.49, 6.48], [8.45, 6.95, 9.25], [6.99, 1.14, 9.19], [1.77, 3.92, 4.22], [2.11, 8.07, 8.3], [7.74, 2.44, 2.56], [0.67, 5.34, 9.75], [0.05, 8.86, 9.53], [10.07, 2.71, 1.78], [1.84, 0.66, 8.17], [9.27, 5.74, 1.04], [2.65, 1.66, 5.67], [10.01, 2.89, 9.31], [8.56, 3.72, 5.29], [0.36, 8.78, 6.22], [3.67, 3.79, 6.67]], "Sr": [[5.76, 0.65, 4.31], [6.66, 4.89, 4.22], [1.51, 10.08, 4.46], [8.86, 9.26, 7.68]], "Ti": [[6.83, 7.74, 10.43], [8.1, 2.5, 8.64], [10.03, 6.78, 10.16], [8.92, 2.0, 5.9], [4.16, 5.71, 6.45], [8.58, 4.03, 1.65], [4.67, 8.19, 3.78], [3.45, 3.11, 4.69], [6.06, 4.13, 0.15], [1.84, 9.76, 9.34], [7.12, 1.22, 0.84], [3.7, 2.47, 1.22], [5.54, 3.09, 7.03], [5.63, 10.37, 8.58], [7.57, 8.65, 2.75], [0.38, 2.16, 0.27], [6.04, 8.11, 6.28], [2.54, 4.72, 9.86], [3.72, 7.41, 9.11], [2.18, 7.36, 1.69], [9.93, 9.71, 0.79], [1.18, 7.36, 6.77], [7.26, 5.65, 8.11], [2.74, 2.11, 7.44], [10.19, 6.53, 2.84], [4.28, 9.68, 0.77], [2.26, 5.79, 3.98], [9.06, 1.22, 3.14], [0.12, 4.33, 8.07], [10.33, 4.08, 4.69]]}}, "density": {"method": "The volume that VASP's r²SCAN+rVV10 gave after the learned potential's quench.", "known_error": "It was 4% from the measured density (root mean square) in 45 oxide glasses and dense films.", "g_per_cm3": 4.07}, "thermal_conductivity": {"method": "Calculated by the harmonic theory of Allen and Feldman, in r²SCAN+rVV10 without spin, by our plane-wave PAW DFT code. That relaxed the cell's atoms again at its volume, to 0.003 eV/Å, and found its force constants by perturbation theory, at 500 eV and Γ. They were interpolated to 4×4×4 wavevectors, with the long-ranged forces of the Born charges. A mode's diffusivity sums its couplings to the others by the heat flux, and we gave that sum's delta function a Gaussian's standard deviation of 1.2 meV, which is four spacings of the lower half of the modes. The modes have Bose–Einstein statistics, and the structure is frozen at every temperature. Anharmonicity, the long free paths of sound waves, any electrons' heat and a film's interfaces are left out.", "known_error": "It usually reads low, and it failed its check on films. For about 55 bulk oxide glasses at room temperature, it gave a median 0.8 of the measured value, and 0.65 to 1.1 for eight in ten. About a quarter of those were measured as diffusivities, which we multiplied by our own heat capacities. For 19 oxide and nitride films the median was 0.8 too, but that range was 0.5 to 1.6, and it predicted the changes between one laboratory's films no better than assuming none. In–Zn and In–Ga–Zn oxides read 0.45 to 0.75, and no oxide of Hf or Zr could be checked. Other temperatures are nearly unchecked, and the cold values can be much lower still, as Si₃N₄'s was at 100 K.", "at_300_k_w_per_m_k": 1.13, "along_x_y_and_z_at_300_k_w_per_m_k": [1.15, 1.08, 1.16], "by_temperature_w_per_m_k": {"100 K": 0.492, "150 K": 0.73, "200 K": 0.908, "250 K": 1.04, "300 K": 1.13, "400 K": 1.25, "500 K": 1.31, "600 K": 1.35}}, "dielectric_response": {"method": "Perturbation theory in r²SCAN+rVV10 by our DFT code, on a shifted 2×2×2 mesh, with the ions' part from the harmonic modes at Γ. One soft mode can dominate that part in a cell.", "known_error": "These weren't themselves checked against measurements. In 356 oxide cells both constants were a median 2% above those of a method in VASP, whose static constant erred by about 25% against measured oxides. That one was 1.6 to 1.8 times too high for five of nine films with much La or Zr, and only 0.4 to 0.6 of the four highest measured constants, those of Nb₂O₅, SrTa₂O₆, LaLuO₃ and a bismuth borate.", "electronic_dielectric_constant": 5.3, "static_dielectric_constant": 30.7, "mean_born_charges_e": {"O": -2.58, "Sr": 2.79, "Ti": 5.14}}, "run_times": ["r²SCAN+rVV10 relaxation, perturbation theory with a field and Allen–Feldman sums in our DFT code (98 atoms): 529 s on 16 vCPUs (AMD EPYC)."]}